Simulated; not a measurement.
{"formula": "C9H18ClNO2", "space_group": "P2_1", "property": "relaxed structure and formation energy", "method": {"name": "r²SCAN+rVV10", "program": "dft", "known_error": "On molecular and organic crystals with hydrogen in our tests, none with a Hubbard U, it put 14 formation energies 0.1 eV per atom below their measured enthalpies, and made volumes 5% too small, on average. Its competing phases and elements may have used any of our builds. Put on one zero, their energies agreed within 0.13 meV per atom in nine of ten, but about one magnetic run in fifty ended in another state."}, "notes": ["The hull is built from a list of measured and predicted phases of these elements, in the same method. Most of those were relaxed by a learned potential and then loosely by DFT, which in a few left the potential's cell as it was.", "The formation energy leaves out zero-point energy, which matters with so much hydrogen, and in our tests those of compounds rich in N–H bonds lay 0.06 to 0.19 eV per atom below their measured enthalpies.", "The cohesive energy is relative to free atoms, and not to free molecules.", "An organic compound can lie far above the hull and still keep, since its bonds change only over high barriers.", "The groups are judged by their atoms' distances, and leave out bonds to metals.", "A label such as C1 counts that element's sites, in the structure's order.", "The formation energy is relative to graphite, H₂ molecules, O₂ molecules, N₂ molecules and Cl₂ molecules.", "Our list of phases has no other structure of this formula, so none was compared.", "In a crystal of molecules, the gap in r²SCAN+rVV10 was typically 35 to 45% narrower than by G₀W₀ in our tests."], "structure": {"cell": {"a": 5.361, "b": 8.876, "c": 11.067, "beta": 102.89}, "sites": [["C", "2a", 0.036, 0, 0.0618], ["C", "2a", 0.0438, 0.9453, 0.9324], ["C", "2a", 0.1103, 0.0725, 0.8527], ["C", "2a", 0.1228, 0.0292, 0.7165], ["C", "2a", 0.1263, 0.8611, 0.6987], ["C", "2a", 0.3561, 0.1153, 0.6912], ["C", "2a", 0.3682, 0.1491, 0.905], ["C", "2a", 0.3774, 0.6446, 0.7006], ["C", "2a", 0.4219, 0.2331, 0.7936], ["H", "2a", 0.0265, 0.4119, 0.8829], ["H", "2a", 0.0383, 0.659, 0.1556], ["H", "2a", 0.0517, 0.5686, 0.3465], ["H", "2a", 0.0937, 0.5958, 0.9421], ["H", "2a", 0.1401, 0.3955, 0.1135], ["H", "2a", 0.1405, 0.254, 0.5551], ["H", "2a", 0.1865, 0.8552, 0.9392], ["H", "2a", 0.2241, 0.0369, 0.1126], ["H", "2a", 0.2598, 0.1013, 0.498], ["H", "2a", 0.2887, 0.3276, 0.77], ["H", "2a", 0.296, 0.5803, 0.7664], ["H", "2a", 0.2696, 0.6192, 0.6071], ["H", "2a", 0.3633, 0.2228, 0.9835], ["H", "2a", 0.4536, 0.2485, 0.5536], ["H", "2a", 0.3846, 0.777, 0.1952], ["H", "2a", 0.4207, 0.1208, 0.2902], ["H", "2a", 0.5155, 0.0377, 0.6947], ["H", "2a", 0.5149, 0.063, 0.9368], ["O", "2a", 0.0665, 0.2858, 0.3309], ["O", "2a", 0.362, 0.8033, 0.7246], ["N", "2a", 0.299, 0.1841, 0.5657], ["Cl", "2a", 0.195, 0.8761, 0.4148]], "relaxed_in": "r²SCAN+rVV10", "before_relaxation": {"source": "a measured one from the Crystallography Open Database", "space_group": "P2_1", "cell": {"a": 5.421, "b": 8.937, "c": 11.441, "beta": 101.83}, "sites": [["C", "2a", 0.0366, 0, 0.0536], ["C", "2a", 0.05, 0.9443, 0.9285], ["C", "2a", 0.1083, 0.0715, 0.8492], ["C", "2a", 0.1135, 0.0278, 0.7164], ["C", "2a", 0.1184, 0.861, 0.6987], ["C", "2a", 0.3416, 0.1136, 0.6874], ["C", "2a", 0.3615, 0.1501, 0.8938], ["C", "2a", 0.3719, 0.6458, 0.7065], ["C", "2a", 0.4073, 0.2326, 0.7838], ["H", "2a", 0.0046, 0.4166, 0.8979], ["H", "2a", 0.0316, 0.6459, 0.1543], ["H", "2a", 0.0433, 0.5682, 0.3358], ["H", "2a", 0.0911, 0.5787, 0.953], ["H", "2a", 0.1108, 0.3977, 0.1077], ["H", "2a", 0.1428, 0.2434, 0.5576], ["H", "2a", 0.1817, 0.8683, 0.9343], ["H", "2a", 0.2006, 0.041, 0.093], ["H", "2a", 0.2526, 0.1048, 0.5104], ["H", "2a", 0.2886, 0.3149, 0.7627], ["H", "2a", 0.2945, 0.5889, 0.7605], ["H", "2a", 0.2949, 0.6248, 0.6231], ["H", "2a", 0.3587, 0.2159, 0.9627], ["H", "2a", 0.4208, 0.2317, 0.5542], ["H", "2a", 0.4224, 0.7668, 0.2094], ["H", "2a", 0.4437, 0.1212, 0.2804], ["H", "2a", 0.4826, 0.0446, 0.6906], ["H", "2a", 0.4935, 0.0726, 0.9188], ["O", "2a", 0.0691, 0.2859, 0.334], ["O", "2a", 0.3509, 0.804, 0.7281], ["N", "2a", 0.283, 0.1802, 0.5651], ["Cl", "2a", 0.2122, 0.871, 0.4207]]}}, "values": {"formation_energy_eV_per_atom": -0.34, "energy_above_hull_meV_per_atom": 107, "cohesive_energy_eV_per_atom": 4.31, "band_gap_eV": 5.53, "gap_is_direct": false, "least_direct_gap_eV": 5.55, "density_g_per_cm3": 1.34, "volume_Å3_per_atom": 8.28, "magnetic_order": "none", "covalent_groups_of_non_metals_per_formula_unit": {"C9H18NO2": 1}, "dimensions_of_bonding": 0, "is_polar": true, "nearest_neighbours_Å": {"H–N": 1.04, "C–H": 1.08, "C–O": 1.21, "H–Cl": 2.16}, "neighbours": {"C1": "3 H at 1.09 Å and 1 C at 1.52 Å", "C2, C7 and C9": "2 H at 1.09 to 1.10 Å (106 to 108° apart) and 2 C at 1.52 to 1.53 Å (C–C–C 102 to 112°)", "C3 and C4": "1 H at 1.09 to 1.10 Å and 3 C at 1.51 to 1.57 Å", "C5": "2 O at 1.21 and 1.33 Å (124° apart) and 1 C at 1.51 Å", "C6": "1 H at 1.09 Å, 1 N at 1.49 Å and 2 C at 1.52 and 1.54 Å", "C8": "3 H (1 at 1.08 and 2 at 1.09 Å) and 1 O at 1.44 Å", "H1, H2, H3, H4, H5, H7, H8, H10, H11, H12, H13, H15, H16, H17 and H18": "1 C at 1.08 to 1.10 Å", "H6, H9 and H14": "1 N at 1.04 Å, facing 1 Cl at 2.16 to 2.20 Å (N–H···Cl 159 to 164°)", "O1": "1 C at 1.21 Å", "O2": "2 C at 1.33 and 1.44 Å (115° apart)", "N": "3 H at 1.04 Å and 1 C at 1.49 Å", "Cl": "3 H (1 at 2.16, 1 at 2.19 and 1 at 2.20 Å)"}, "lowest_mixture_of_other_formulas": [{"formula": "CH4", "space_group": "I-43m", "share_of_atoms": 0.403, "formation_energy_eV_per_atom": -0.258, "structure_is_from": "the Materials Project"}, {"formula": "C", "share_of_atoms": 0.21}, {"formula": "H2O", "space_group": "R-3", "share_of_atoms": 0.194, "formation_energy_eV_per_atom": -1.067, "structure_is_from": "the Materials Project"}, {"formula": "NH4Cl", "space_group": "P-43m", "share_of_atoms": 0.194, "formation_energy_eV_per_atom": -0.706, "structure_is_from": "the Materials Project"}], "energy_above_that_mixture_meV_per_atom": 107}, "measured": ["Measured at 150 K: a = 5.421 Å, b = 8.937 Å, c = 11.441 Å and β = 101.83° (Davies et al., Organic & biomolecular chemistry, 2014; COD 7153735). The relaxed volume is 5.4% smaller. In the measured cell, the relaxed fractional coordinates put every atom but H within 0.13 Å of its measured place, and every H within 0.25 Å. A measured place of H is often rough, above all where it was found with X-rays, which hardly see H and put it too near the atom that it is bonded to."], "notes_on_the_results": {"notes": ["DFT reaches this structure both by itself and after a learned potential has taken the relaxation's first steps. No distortion of lower symmetry was looked for, except any that an order of spins or orbitals brings, so the crystal may be unstable against one.", "Its volume ends 5% smaller than in the measured structure from which it began. The calculation leaves out thermal and zero-point expansion.", "The strongest bonds, judged by their lengths, form separate C₉H₁₈O₂N groups and single Cl atoms, and the shortest contact between those is H–H at 2.09 Å. That joins two of one kind of part, and not parts of different kinds. Between atoms other than H it is O–N at 2.77 Å.", "No moments survive from a start with parallel spins.", "The band gap is indirect, from the zone-boundary point k = (0.5, 0, 0) to a point near k = (0.27, 0, −0.51). The least direct gap lies at the zone-boundary point k = (0.5, 0, −0.5). Here k is in the reciprocal axes of the conventional cell."]}, "run_times": {"relaxation_and_ground_state": ["The learned potential PET-MAD, first guess at the structure, which DFT may not use (62 atoms): 39 s on 4 vCPUs (AMD EPYC).", "r²SCAN+rVV10 single point, 2 runs (62 atoms, 20 k-points, spin-polarised): 14 to 21 s each on 16 vCPUs (AMD EPYC).", "r²SCAN+rVV10 relaxation, 4 runs (62 atoms): from 20 s (16 k-points, 7 steps) to 31 s (20 k-points, 12 steps) on 16 vCPUs (AMD EPYC), summing to 1.7 min.", "r²SCAN+rVV10 single point with band energies, 3 runs (62 atoms, 20 k-points): from 16 s (bands at 20 k-points) to 28 s (bands at 76 k-points) on 16 vCPUs (AMD EPYC), summing to 66 s.", "Together these used 56 vCPU-minutes."]}}